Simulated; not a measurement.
{"formula": "Ag2MgScF7", "space_group": "Imm2", "property": "spontaneous polarisation and its reversal", "method": {"name": "r²SCAN, by the Berry phase along a path from a relaxed non-polar structure, at 0 K", "program": "The DFT code, with our own scripts for that structure, the path, the branch and the barrier", "known_error": "In our tests on 22 ferroelectric phases, the polarisation at 0 K was typically 28% from the one measured at finite temperature and usually too high, by half or more in all five with barriers under 5 meV per atom. At worst it was 6.6 times the measured one in SrBi₂Ta₂O₉ and 3.5 times in Sn₂P₂S₆, or 1.9 and 2.3 times other published values, which we took up only after seeing those misses. No measurement tests the barrier or the field."}, "notes": ["The polarisation is the change from the reference, a non-polar structure halfway to the reversed crystal, on the one branch that the Berry phase follows over 5 points of a path from there to the crystal, which are interpolated and not relaxed. It is the charge that this route carries, and one that moves other atoms, or turns whole molecules, can give another size or the opposite sign.", "The reference was relaxed with its symmetry held, and is given with its own axes, origin and order of sites.", "The shifts of the crystal's sites run from the reference to the crystal, and are measured from the mean of the F atoms.", "The reference is the top of the path. Another route could be easier.", "The ideal field comes from the path's steepest slope of the energy against the polarisation, with the whole crystal turning over at once. Real crystals switch at far lower fields, by moving the walls between domains, if they don't break down first.", "The remaining notes are on the crystal's structure and ground state.", "r²SCAN puts Cu's and Ag's filled d levels too high, so such a compound's gap is typically 1 to 2 eV too narrow, and can close."], "caution": "Some of these results are doubtful; see the notes after them.", "values": {"spontaneous_polarisation_μC_per_cm2": 3.3, "switching_barrier_upper_bound_meV_per_atom": 0.3, "polar_well_depth_upper_bound_meV_per_atom": 0.3, "ideal_switching_field_upper_bound_MV_per_cm": 1.6, "its_components_along_the_axes_μC_per_cm2": {"c": 3.3}, "quanta_between_branches_μC_per_cm2": {"c": 41.2}, "shifts_along_the_polarisation_Å": {"Ag1": 0.27, "Ag2": -0.01, "Mg": 0.0, "Sc": 0.01, "F1": -0.03, "F2": -0.02, "F3": 0.02, "F4": 0.03, "F5": -0.02, "F6": 0.0}, "reference_band_gap_eV": 2.47, "reference_energy_above_the_crystal_meV_per_atom": 0.3, "reference_structure": {"space_group": "Imma", "cell": {"a": 7.415, "b": 10.487, "c": 7.754}, "sites": [["Ag", "4a", 0, 0, 0], ["Ag", "4c", 0.25, 0.25, 0.25], ["Mg", "4d", 0.25, 0.25, 0.75], ["Sc", "4b", 0, 0, 0.5], ["F", "4e", 0, 0.25, 0.8272], ["F", "8h", 0, 0.0981, 0.2728], ["F", "16j", 0.1991, 0.1176, 0.5734]]}}, "structure": {"cell": {"a": 7.408, "b": 10.487, "c": 7.779}, "sites": [["Ag", "4c", 0.2431, 0, 0], ["Ag", "4d", 0, 0.2632, 0.2132], ["Mg", "4c", 0.2483, 0, 0.4644], ["Sc", "4d", 0, 0.2482, 0.7166], ["F", "2a", 0, 0, 0.3841], ["F", "2b", 0, 0.5, 0.0402], ["F", "4d", 0, 0.1535, 0.9452], ["F", "4d", 0, 0.349, 0.4921], ["F", "8e", 0.1983, 0.1325, 0.6393], ["F", "8e", 0.1995, 0.3674, 0.7884]], "relaxed_in": "r²SCAN", "starting_structure": "a calculated one from the Materials Cloud three-dimensional crystals database, as copied in the data set Massive Atomic Diversity"}, "ground_state": {"method": "r²SCAN", "program": "dft", "energy_above_hull_meV_per_atom": 8, "magnetic_order": "none"}, "notes_on_the_results": {"notes": ["So low a barrier is near the least that the calculation resolves, and heat or zero-point motion may leave the real crystal non-polar.", "The path has a gap at every point that was calculated."]}, "run_times": {"this_property": ["r²SCAN relaxation (22 atoms, 3×3×3 k-mesh, 5 steps): 14 s on 4 vCPUs (AMD EPYC).", "r²SCAN single point (22 atoms, 5×5×5 k-mesh): 22 s on 4 vCPUs (AMD EPYC).", "r²SCAN single point with band energies (22 atoms, 3×3×3 k-mesh, bands at 55 k-points): 15 s on 16 vCPUs (AMD EPYC).", "r²SCAN single point with band energies (22 atoms, 3×3×3 k-mesh, bands at 9 k-points): 14 s on 4 vCPUs (AMD EPYC).", "r²SCAN single point with Berry-phase polarisation, 5 runs (22 atoms, 5×5×5 k-mesh): 1.7 to 2.2 min each on 4 vCPUs (AMD EPYC), summing to 10 min.", "Together these used 48 vCPU-minutes."]}}